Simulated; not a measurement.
{"material": "amorphous Ti₀.₆Al₀.₄O₁.₈ on SiGe", "family": "amorphous insulators on silicon, germanium and other cubic channels", "design": {"channel": "SiGe", "host": "Ti", "guest": "Al", "share": 0.4, "nitrogen": 0}, "what": "one periodic stack of amorphous Ti₀.₆Al₀.₄O₁.₈ and SiGe(001), with two interfaces", "formula": "Al18Ti27Ge44O97Si44", "method": "A stack is periodic, with two abrupt interfaces on SiGe(001), and has no native oxide, interlayer, hydrogen or fixed charge. The insulator has just enough extra anions to take the electrons of the faces' cut bonds. The channel is an unstrained, ordered cell of eight atoms, and not a random alloy. The insulator was melted and quenched between the faces by the learned potential PET-MAD, with every mass set to 25 u, under restraints that keep the channel whole, its back bonds free of anions, the anions apart and the film unpolarised. Then r²SCAN relaxed it for up to about eight steps at one k-point, with the channel's inner planes held, and lined up the two sides by the potentials at their atoms. The insulator's edges are medians over 6 cells of the glass alone, which PET-MAD quenched and r²SCAN relaxed. They are from PBE0 with 1/ε∞ of exact exchange, in one snapshot of PET-MAD's zero-point and 300 K vibrations. The channel's edges are HSE06's at r²SCAN's lattice, with the valence edge raised as spin–orbit coupling raises r²SCAN's. The code is our DFT code, but for the channel's lattice and spin–orbit shift and the glass's ε∞, which are VASP's.", "check_against_measurements": {"summary": "This method failed its check, against internal photoemission from one group on 12 channels and photoemission from seven groups on silicon. Between channels, a change in the insulator's conduction edge over the channel's valence edge was 0.68 eV off (root mean square), where 0.5 was allowed and predicting no change gives 0.70. A change of insulator was 0.69 eV off for electrons, against 0.64, and 0.87 for holes, against 0.92. Without silica, both were about twice as far off as predicting no change. Against internal photoemission, the conduction edges of insulators other than silica lay 0.5 eV too low on silicon, on average, and 0.5 eV too high on germanium. Barriers for holes were 0.7 eV too high on average, and Al₂O₃'s and HfO₂'s on silicon 0.9 to 2.3 eV too high. Nine of the alloy channels weren't compared, SiGe among them. The channel's gap, which the barrier for electrons subtracts, is unchecked, as are the density, the permittivity and the bonds.", "properties": {}}, "caveats": ["The potential feels no long-range field, and it sets where the ions near the interface end up, and so the interface's dipole. Melting eight pairs again in r²SCAN moved their mean barriers by up to 0.7 eV, and the standard errors leave that out.", "A stack has a gap if r²SCAN gives it over 0.3 eV at its one k-point. The others are averaged in, and the mean is unsound if they are the majority.", "By our own rule, a cell is partly crystallised if its cations' strongest Bragg peak is over half a perfect crystal's. Glassy ones have 0.15 to 0.4 of it, and some lie between.", "The hybrid's gaps of these glasses can miss those of real films by about 2 eV either way. Silica's is 9.9 eV against a measured 8.9 (Afanas'ev and Stesmans, 2000)."], "this_stack": {"electron_barrier_ev": 0.502, "hole_barrier_ev": 3.964, "r2scan_gap_at_one_k_point_ev": 0.358}, "mean_of_all_stacks": {"electron_barrier_ev": 0.784, "hole_barrier_ev": 3.682, "percent_with_a_gap": 80.0}, "partly_crystallised": false, "strongest_bragg_peak_of_the_cations": 0.233, "mean_atom_of_the_channel_faces": {"bonds_to_insulator_anions": 2.0, "bonds_to_insulator_cations": 0.062, "bonds_along_the_face": 0.0, "share_with_under_four_bonds": 0.0}, "largest_force_left_ev_angstrom": 0.087, "quench_ps": 13.8, "structure_from_learned_potential": {"lattice_angstrom": [[11.106, 0.0, 0.0], [0.0, 11.106, 0.0], [0.0, 0.0, 31.527]], "sites_fractional": [["Si", 0.02, 0.0369, 0.4514], ["Ge", 0.2365, 0.2317, 0.4268], ["Si", 0.9858, 0.4774, 0.4365], ["Ge", 0.2475, 0.7362, 0.4396], ["Si", 0.4657, 0.9667, 0.4437], ["Ge", 0.7757, 0.2735, 0.4398], ["Si", 0.5357, 0.5253, 0.4482], ["Ge", 0.745, 0.7363, 0.4386], ["Si", 0.1139, 0.3721, 0.3901], ["Ge", 0.3862, 0.1116, 0.3937], ["Si", 0.1056, 0.8741, 0.4036], ["Ge", 0.3859, 0.6098, 0.3986], ["Si", 0.6226, 0.3804, 0.3997], ["Ge", 0.8836, 0.1227, 0.3988], ["Si", 0.6186, 0.8763, 0.3996], ["Ge", 0.8796, 0.619, 0.3942], ["Si", 0.9968, 0.2434, 0.35], ["Ge", 0.24, 0.9914, 0.3541], ["Si", 0.0017, 0.7508, 0.3537], ["Ge", 0.2486, 0.4998, 0.3523], ["Si", 0.5065, 0.2503, 0.354], ["Ge", 0.7457, 0.0012, 0.3553], ["Si", 0.5016, 0.7483, 0.354], ["Ge", 0.7439, 0.4991, 0.3521], ["Si", 0.1223, 0.125, 0.3082], ["Ge", 0.3778, 0.375, 0.3082], ["Si", 0.1223, 0.625, 0.3082], ["Ge", 0.3778, 0.875, 0.3082], ["Si", 0.6223, 0.125, 0.3082], ["Ge", 0.8778, 0.375, 0.3082], ["Si", 0.6223, 0.625, 0.3082], ["Ge", 0.8778, 0.875, 0.3082], ["Si", 0.0027, 0.0, 0.2642], ["Ge", 0.2472, 0.25, 0.2642], ["Si", 0.0027, 0.5, 0.2642], ["Ge", 0.2472, 0.75, 0.2642], ["Si", 0.5027, 0.0, 0.2642], ["Ge", 0.7472, 0.25, 0.2642], ["Si", 0.5027, 0.5, 0.2642], ["Ge", 0.7472, 0.75, 0.2642], ["Si", 0.1223, 0.375, 0.2202], ["Ge", 0.3778, 0.125, 0.2202], ["Si", 0.1223, 0.875, 0.2202], ["Ge", 0.3778, 0.625, 0.2202], ["Si", 0.6223, 0.375, 0.2202], ["Ge", 0.8778, 0.125, 0.2202], ["Si", 0.6223, 0.875, 0.2202], ["Ge", 0.8778, 0.625, 0.2202], ["Si", 0.0027, 0.25, 0.1761], ["Ge", 0.2472, 0.0, 0.1761], ["Si", 0.0027, 0.75, 0.1761], ["Ge", 0.2472, 0.5, 0.1761], ["Si", 0.5027, 0.25, 0.1761], ["Ge", 0.7472, 0.0, 0.1761], ["Si", 0.5027, 0.75, 0.1761], ["Ge", 0.7472, 0.5, 0.1761], ["Si", 0.1223, 0.125, 0.1321], ["Ge", 0.3778, 0.375, 0.1321], ["Si", 0.1223, 0.625, 0.1321], ["Ge", 0.3778, 0.875, 0.1321], ["Si", 0.6223, 0.125, 0.1321], ["Ge", 0.8778, 0.375, 0.1321], ["Si", 0.6223, 0.625, 0.1321], ["Ge", 0.8778, 0.875, 0.1321], ["Si", 0.9996, 0.0035, 0.0864], ["Ge", 0.2459, 0.2521, 0.0872], ["Si", 0.0063, 0.5018, 0.088], ["Ge", 0.2489, 0.7492, 0.0885], ["Si", 0.5022, 0.0014, 0.0918], ["Ge", 0.7535, 0.2462, 0.0865], ["Si", 0.5075, 0.4988, 0.0874], ["Ge", 0.7498, 0.7488, 0.0868], ["Si", 0.1234, 0.3785, 0.0418], ["Ge", 0.3865, 0.128, 0.049], ["Si", 0.1262, 0.8802, 0.046], ["Ge", 0.3889, 0.6309, 0.0448], ["Si", 0.6342, 0.3794, 0.0438], ["Ge", 0.8856, 0.1294, 0.0372], ["Si", 0.6198, 0.8831, 0.048], ["Ge", 0.8941, 0.6353, 0.044], ["Si", 0.9872, 0.2836, 0.9939], ["Ge", 0.267, 0.9971, 0.0046], ["Si", 0.0368, 0.7422, 0.9995], ["Ge", 0.2442, 0.5263, 0.0003], ["Si", 0.523, 0.2349, 0.0063], ["Ge", 0.7199, 0.0173, 0.9985], ["Si", 0.4773, 0.7895, 0.0045], ["Ge", 0.7808, 0.4968, 0.001], ["O", 0.144, 0.1251, 0.8721], ["Ti", 0.7278, 0.4484, 0.6722], ["Ti", 0.1309, 0.2562, 0.6852], ["O", 0.639, 0.1727, 0.5773], ["O", 0.2997, 0.2986, 0.4708], ["Ti", 0.2936, 0.2445, 0.8448], ["Al", 0.2723, 0.5131, 0.6124], ["Al", 0.3241, 0.4611, 0.7076], ["O", 0.7068, 0.0077, 0.8189], ["O", 0.488, 0.4839, 0.4934], ["O", 0.9846, 0.7116, 0.7192], ["O", 0.7467, 0.4113, 0.7296], ["O", 0.4836, 0.9594, 0.7954], ["O", 0.4663, 0.9866, 0.4945], ["O", 0.3662, 0.8747, 0.9913], ["Ti", 0.3141, 0.0143, 0.7797], ["O", 0.1394, 0.0086, 0.7895], ["Al", 0.6564, 0.0886, 0.7305], ["Ti", 0.6192, 0.1354, 0.6311], ["O", 0.18, 0.3944, 0.7036], ["O", 0.5696, 0.7248, 0.6269], ["O", 0.6328, 0.1933, 0.8539], ["Al", 0.2411, 0.3039, 0.5205], ["O", 0.9942, 0.8112, 0.9571], ["Ti", 0.1089, 0.5778, 0.5254], ["Ti", 0.9737, 0.7266, 0.7736], ["O", 0.3034, 0.5393, 0.7543], ["O", 0.2654, 0.1734, 0.672], ["O", 0.3821, 0.3007, 0.5521], ["Ti", 0.7582, 0.1735, 0.8075], ["O", 0.0285, 0.0558, 0.5936], ["O", 0.9809, 0.9852, 0.6926], ["Ti", 0.5427, 0.0483, 0.8424], ["O", 0.4298, 0.3064, 0.9771], ["O", 0.1494, 0.8633, 0.6208], ["Ti", 0.6231, 0.835, 0.919], ["O", 0.1794, 0.283, 0.8089], ["O", 0.5322, 0.7511, 0.7082], ["O", 0.2441, 0.4647, 0.529], ["O", 0.9157, 0.8519, 0.5919], ["O", 0.6378, 0.7735, 0.7964], ["Al", 0.4638, 0.2667, 0.7687], ["Ti", 0.2697, 0.625, 0.7982], ["Ti", 0.4869, 0.8198, 0.7587], ["O", 0.4486, 0.6916, 0.8824], ["O", 0.6852, 0.7137, 0.8833], ["O", 0.4206, 0.71, 0.7989], ["O", 0.4698, 0.2348, 0.6368], ["O", 0.0041, 0.9088, 0.8651], ["O", 0.7233, 0.9286, 0.9504], ["O", 0.1792, 0.6164, 0.587], ["Ti", 0.3059, 0.6263, 0.8969], ["O", 0.9712, 0.0424, 0.4999], ["O", 0.8212, 0.7872, 0.4841], ["O", 0.0193, 0.717, 0.54], ["O", 0.4296, 0.3406, 0.7195], ["O", 0.5084, 0.399, 0.8982], ["O", 0.804, 0.0705, 0.6305], ["O", 0.9808, 0.6539, 0.6349], ["Ti", 0.3352, 0.2366, 0.6041], ["O", 0.1402, 0.2092, 0.5434], ["Ti", 0.8591, 0.2458, 0.6233], ["O", 0.8898, 0.3832, 0.458], ["O", 0.7686, 0.6022, 0.6811], ["Al", 0.492, 0.5851, 0.6336], ["O", 0.8823, 0.3794, 0.9827], ["O", 0.5439, 0.9477, 0.8864], ["O", 0.5889, 0.9503, 0.6323], ["O", 0.3149, 0.0745, 0.5987], ["Ti", 0.1845, 0.9892, 0.5865], ["O", 0.3624, 0.8576, 0.4473], ["O", 0.2822, 0.2793, 0.9048], ["O", 0.9933, 0.2461, 0.6521], ["O", 0.3687, 0.1429, 0.7488], ["O", 0.125, 0.7014, 0.7956], ["O", 0.7512, 0.5874, 0.9576], ["Ti", 0.5616, 0.6734, 0.8371], ["Ti", 0.9207, 0.9639, 0.6336], ["Ti", 0.6367, 0.8288, 0.6718], ["O", 0.138, 0.1214, 0.4502], ["O", 0.8037, 0.8354, 0.6663], ["Ti", 0.8236, 0.4569, 0.7767], ["O", 0.4254, 0.3183, 0.8186], ["O", 0.2564, 0.7178, 0.4966], ["Ti", 0.8272, 0.7829, 0.5422], ["O", 0.5946, 0.5234, 0.8253], ["O", 0.7221, 0.4, 0.5418], ["O", 0.4192, 0.5345, 0.5861], ["O", 0.0719, 0.5551, 0.4678], ["Al", 0.7266, 0.2433, 0.5373], ["O", 0.7461, 0.4521, 0.8854], ["O", 0.6062, 0.1886, 0.7709], ["O", 0.0579, 0.2376, 0.9532], ["O", 0.9923, 0.4775, 0.5441], ["O", 0.0578, 0.184, 0.7357], ["O", 0.9682, 0.394, 0.7757], ["O", 0.5816, 0.4743, 0.6546], ["Al", 0.5658, 0.8449, 0.5875], ["O", 0.8589, 0.6183, 0.7881], ["O", 0.2343, 0.3606, 0.6192], ["O", 0.551, 0.1107, 0.6918], ["Al", 0.0025, 0.1373, 0.5438], ["Ti", 0.3492, 0.8638, 0.514], ["O", 0.9266, 0.658, 0.8904], ["Al", 0.7367, 0.8906, 0.782], ["O", 0.3074, 0.5089, 0.9452], ["Al", 0.7867, 0.595, 0.904], ["O", 0.4315, 0.8258, 0.5603], ["O", 0.2158, 0.939, 0.5335], ["Ti", 0.0641, 0.7346, 0.5974], ["O", 0.2308, 0.056, 0.9557], ["Al", 0.3875, 0.372, 0.9305], ["Al", 0.8883, 0.698, 0.6758], ["O", 0.3362, 0.8852, 0.7456], ["Ti", 0.969, 0.0359, 0.7444], ["O", 0.7856, 0.6361, 0.5618], ["Al", 0.0414, 0.2607, 0.7854], ["O", 0.2731, 0.543, 0.8495], ["O", 0.8751, 0.2209, 0.5621], ["O", 0.6144, 0.1369, 0.9848], ["O", 0.6353, 0.6288, 0.4572], ["O", 0.7193, 0.2552, 0.6574], ["Ti", 0.026, 0.7808, 0.8996], ["O", 0.7205, 0.2021, 0.4851], ["O", 0.8964, 0.8858, 0.7748], ["Ti", 0.6244, 0.382, 0.8599], ["O", 0.1336, 0.6371, 0.9872], ["O", 0.9466, 0.1446, 0.8125], ["O", 0.3673, 0.0939, 0.8361], ["Al", 0.405, 0.4591, 0.5375], ["O", 0.3495, 0.5526, 0.6615], ["O", 0.6559, 0.9272, 0.7334], ["Al", 0.4143, 0.1949, 0.6915], ["O", 0.545, 0.7555, 0.9608], ["O", 0.6921, 0.8584, 0.556], ["O", 0.7599, 0.3365, 0.8136], ["O", 0.8102, 0.1084, 0.7476], ["Ti", 0.8379, 0.4843, 0.5658], ["Al", 0.1719, 0.1674, 0.924], ["O", 0.1869, 0.7329, 0.8998], ["O", 0.8368, 0.418, 0.6216], ["Al", 0.0572, 0.0371, 0.8386]]}, "structure_after_r2scan": {"lattice_angstrom": [[11.106, 0.0, 0.0], [0.0, 11.106, 0.0], [0.0, 0.0, 31.527]], "sites_fractional": [["Si", 0.0117, 0.0341, 0.4467], ["Ge", 0.2279, 0.2305, 0.4279], ["Si", 0.9796, 0.47, 0.4355], ["Ge", 0.2446, 0.7385, 0.4361], ["Si", 0.4601, 0.9669, 0.4429], ["Ge", 0.7672, 0.2696, 0.4385], ["Si", 0.5247, 0.5195, 0.4444], ["Ge", 0.7334, 0.7279, 0.4368], ["Si", 0.1105, 0.3684, 0.3897], ["Ge", 0.3828, 0.1166, 0.3952], ["Si", 0.1002, 0.8707, 0.4026], ["Ge", 0.3796, 0.6106, 0.3968], ["Si", 0.6189, 0.3773, 0.3987], ["Ge", 0.8769, 0.1236, 0.3968], ["Si", 0.6141, 0.8741, 0.4], ["Ge", 0.875, 0.6166, 0.3945], ["Si", 0.9943, 0.242, 0.3489], ["Ge", 0.239, 0.9913, 0.3544], ["Si", 0.9976, 0.7476, 0.3529], ["Ge", 0.245, 0.4963, 0.3513], ["Si", 0.5036, 0.2488, 0.3531], ["Ge", 0.7423, 0.9971, 0.3543], ["Si", 0.499, 0.7474, 0.3532], ["Ge", 0.742, 0.4957, 0.3514], ["Si", 0.1223, 0.125, 0.3082], ["Ge", 0.3778, 0.375, 0.3082], ["Si", 0.1223, 0.625, 0.3082], ["Ge", 0.3778, 0.875, 0.3082], ["Si", 0.6223, 0.125, 0.3082], ["Ge", 0.8778, 0.375, 0.3082], ["Si", 0.6223, 0.625, 0.3082], ["Ge", 0.8778, 0.875, 0.3082], ["Si", 0.0027, 0.0, 0.2642], ["Ge", 0.2472, 0.25, 0.2642], ["Si", 0.0027, 0.5, 0.2642], ["Ge", 0.2472, 0.75, 0.2642], ["Si", 0.5027, 0.0, 0.2642], ["Ge", 0.7472, 0.25, 0.2642], ["Si", 0.5027, 0.5, 0.2642], ["Ge", 0.7472, 0.75, 0.2642], ["Si", 0.1223, 0.375, 0.2202], ["Ge", 0.3778, 0.125, 0.2202], ["Si", 0.1223, 0.875, 0.2202], ["Ge", 0.3778, 0.625, 0.2202], ["Si", 0.6223, 0.375, 0.2202], ["Ge", 0.8778, 0.125, 0.2202], ["Si", 0.6223, 0.875, 0.2202], ["Ge", 0.8778, 0.625, 0.2202], ["Si", 0.0027, 0.25, 0.1761], ["Ge", 0.2472, 0.0, 0.1761], ["Si", 0.0027, 0.75, 0.1761], ["Ge", 0.2472, 0.5, 0.1761], ["Si", 0.5027, 0.25, 0.1761], ["Ge", 0.7472, 0.0, 0.1761], ["Si", 0.5027, 0.75, 0.1761], ["Ge", 0.7472, 0.5, 0.1761], ["Si", 0.1223, 0.125, 0.1321], ["Ge", 0.3778, 0.375, 0.1321], ["Si", 0.1223, 0.625, 0.1321], ["Ge", 0.3778, 0.875, 0.1321], ["Si", 0.6223, 0.125, 0.1321], ["Ge", 0.8778, 0.375, 0.1321], ["Si", 0.6223, 0.625, 0.1321], ["Ge", 0.8778, 0.875, 0.1321], ["Si", 0.0001, 0.0029, 0.0864], ["Ge", 0.2461, 0.2525, 0.0873], ["Si", 0.0058, 0.5033, 0.0877], ["Ge", 0.249, 0.7494, 0.0884], ["Si", 0.5004, 0.0024, 0.0918], ["Ge", 0.7536, 0.2464, 0.0865], ["Si", 0.507, 0.4984, 0.0872], ["Ge", 0.7497, 0.7489, 0.0874], ["Si", 0.123, 0.3784, 0.0413], ["Ge", 0.3854, 0.1284, 0.0479], ["Si", 0.1276, 0.8809, 0.0452], ["Ge", 0.3878, 0.6302, 0.0438], ["Si", 0.6338, 0.3783, 0.0434], ["Ge", 0.8861, 0.1291, 0.0368], ["Si", 0.6183, 0.8815, 0.0486], ["Ge", 0.8914, 0.6355, 0.0431], ["Si", 0.9877, 0.2835, 0.9937], ["Ge", 0.2691, 0.9955, 0.0033], ["Si", 0.0362, 0.7428, 0.9998], ["Ge", 0.2399, 0.5284, 0.9998], ["Si", 0.5255, 0.2327, 0.0059], ["Ge", 0.719, 0.0166, 0.0009], ["Si", 0.4764, 0.7901, 0.0049], ["Ge", 0.7817, 0.4922, 0.001], ["O", 0.1485, 0.1301, 0.8715], ["Ti", 0.7218, 0.4327, 0.6669], ["Ti", 0.1339, 0.2453, 0.6821], ["O", 0.6244, 0.1425, 0.575], ["O", 0.2704, 0.3011, 0.4745], ["Ti", 0.2985, 0.2469, 0.8448], ["Al", 0.2576, 0.4899, 0.603], ["Al", 0.3222, 0.4494, 0.7042], ["O", 0.7162, 0.0102, 0.8224], ["O", 0.4674, 0.4698, 0.4875], ["O", 0.9651, 0.6884, 0.7194], ["O", 0.7682, 0.4389, 0.7232], ["O", 0.4896, 0.9442, 0.8038], ["O", 0.4559, 0.9824, 0.4942], ["O", 0.3691, 0.8754, 0.9883], ["Ti", 0.3329, 0.0078, 0.7832], ["O", 0.1725, 0.9977, 0.796], ["Al", 0.6551, 0.0785, 0.7313], ["Ti", 0.6168, 0.0935, 0.6284], ["O", 0.1785, 0.3809, 0.7033], ["O", 0.5466, 0.699, 0.62], ["O", 0.6411, 0.1995, 0.8524], ["Al", 0.2203, 0.2829, 0.5248], ["O", 0.9944, 0.8137, 0.9571], ["Ti", 0.0908, 0.5594, 0.526], ["Ti", 0.9789, 0.721, 0.7731], ["O", 0.3124, 0.5362, 0.7496], ["O", 0.2714, 0.1622, 0.6713], ["O", 0.3687, 0.2755, 0.5509], ["Ti", 0.7543, 0.1767, 0.8072], ["O", 0.9849, 0.055, 0.5873], ["O", 0.9732, 0.9801, 0.6887], ["Ti", 0.549, 0.0441, 0.8465], ["O", 0.4351, 0.3026, 0.975], ["O", 0.1039, 0.882, 0.6151], ["Ti", 0.6318, 0.8318, 0.9226], ["O", 0.1917, 0.2744, 0.8046], ["O", 0.5508, 0.7403, 0.7083], ["O", 0.227, 0.4431, 0.5379], ["O", 0.8899, 0.839, 0.5873], ["O", 0.6524, 0.7656, 0.8001], ["Al", 0.4643, 0.2651, 0.768], ["Ti", 0.2811, 0.6233, 0.7938], ["Ti", 0.5064, 0.8198, 0.7587], ["O", 0.4441, 0.6906, 0.8812], ["O", 0.6851, 0.7099, 0.8849], ["O", 0.4309, 0.7059, 0.7965], ["O", 0.4723, 0.2124, 0.6353], ["O", 0.0088, 0.9065, 0.864], ["O", 0.7319, 0.925, 0.9527], ["O", 0.1703, 0.6131, 0.5856], ["Ti", 0.3029, 0.6224, 0.8945], ["O", 0.9493, 0.0429, 0.4935], ["O", 0.8146, 0.7738, 0.4825], ["O", 0.0047, 0.6998, 0.5385], ["O", 0.4312, 0.3317, 0.7171], ["O", 0.5096, 0.4039, 0.8971], ["O", 0.7922, 0.0651, 0.6314], ["O", 0.9777, 0.6529, 0.6339], ["Ti", 0.334, 0.2176, 0.6061], ["O", 0.1181, 0.1791, 0.5431], ["Ti", 0.8537, 0.2345, 0.6231], ["O", 0.8822, 0.3782, 0.4577], ["O", 0.741, 0.6204, 0.668], ["Al", 0.4761, 0.5574, 0.6277], ["O", 0.8821, 0.3771, 0.9807], ["O", 0.5517, 0.948, 0.8908], ["O", 0.584, 0.9265, 0.6266], ["O", 0.291, 0.0636, 0.5953], ["Ti", 0.152, 0.0049, 0.5768], ["O", 0.352, 0.8638, 0.4444], ["O", 0.2845, 0.283, 0.9042], ["O", 0.9909, 0.2398, 0.6504], ["O", 0.3807, 0.1352, 0.7491], ["O", 0.1373, 0.7031, 0.7882], ["O", 0.7503, 0.5812, 0.9569], ["Ti", 0.5638, 0.6714, 0.8387], ["Ti", 0.9129, 0.948, 0.6294], ["Ti", 0.6459, 0.7633, 0.6641], ["O", 0.133, 0.114, 0.4494], ["O", 0.8037, 0.8347, 0.6648], ["Ti", 0.8431, 0.4552, 0.774], ["O", 0.4292, 0.3213, 0.8174], ["O", 0.2542, 0.717, 0.4929], ["Ti", 0.8066, 0.7635, 0.5398], ["O", 0.5926, 0.5223, 0.8242], ["O", 0.6818, 0.3866, 0.544], ["O", 0.4106, 0.508, 0.5805], ["O", 0.0681, 0.5413, 0.4684], ["Al", 0.6978, 0.2317, 0.5364], ["O", 0.7512, 0.4518, 0.8825], ["O", 0.6089, 0.1873, 0.7699], ["O", 0.0586, 0.2389, 0.9525], ["O", 0.9765, 0.4565, 0.5421], ["O", 0.0655, 0.1675, 0.7326], ["O", 0.9812, 0.3819, 0.7708], ["O", 0.5734, 0.4597, 0.6526], ["Al", 0.5431, 0.8271, 0.5839], ["O", 0.8783, 0.6086, 0.7942], ["O", 0.2233, 0.3381, 0.6178], ["O", 0.5576, 0.095, 0.6899], ["Al", 0.9665, 0.1345, 0.5382], ["Ti", 0.334, 0.8623, 0.5114], ["O", 0.9281, 0.6588, 0.8904], ["Al", 0.7447, 0.8883, 0.7876], ["O", 0.3068, 0.5101, 0.9437], ["Al", 0.7894, 0.5928, 0.9041], ["O", 0.4051, 0.8198, 0.5591], ["O", 0.1912, 0.9329, 0.5287], ["Ti", 0.0536, 0.7313, 0.5941], ["O", 0.2325, 0.056, 0.9543], ["Al", 0.3905, 0.3749, 0.9305], ["Al", 0.8808, 0.6936, 0.6735], ["O", 0.3637, 0.8874, 0.7439], ["Ti", 0.9575, 0.0325, 0.7401], ["O", 0.7747, 0.6125, 0.5597], ["Al", 0.0535, 0.2478, 0.7819], ["O", 0.2735, 0.5434, 0.8452], ["O", 0.8511, 0.2287, 0.5593], ["O", 0.6153, 0.1336, 0.9836], ["O", 0.624, 0.6213, 0.4567], ["O", 0.7215, 0.2587, 0.6577], ["Ti", 0.0268, 0.7813, 0.9005], ["O", 0.7087, 0.1972, 0.4836], ["O", 0.9015, 0.8815, 0.7735], ["Ti", 0.6251, 0.3854, 0.8588], ["O", 0.1306, 0.6378, 0.9846], ["O", 0.9612, 0.1327, 0.808], ["O", 0.3831, 0.1007, 0.8384], ["Al", 0.3943, 0.431, 0.5325], ["O", 0.3368, 0.5293, 0.655], ["O", 0.6528, 0.9254, 0.7434], ["Al", 0.4205, 0.1811, 0.6914], ["O", 0.5457, 0.7515, 0.9613], ["O", 0.6648, 0.8285, 0.55], ["O", 0.7667, 0.3399, 0.8082], ["O", 0.8088, 0.1078, 0.7445], ["Ti", 0.8164, 0.4595, 0.5618], ["Al", 0.1741, 0.1706, 0.924], ["O", 0.1866, 0.731, 0.8976], ["O", 0.8323, 0.4151, 0.6192], ["Al", 0.0694, 0.0332, 0.8386]]}, "definitions": "The barrier for holes is the channel's valence edge less the insulator's, and that for electrons is the insulator's conduction edge less the channel's. By our own rule, the glass's valence edge passes over one filled level for every 20 anions, which in oxides usually puts it 0.2 to 0.7 eV under the highest, and with nitrogen can put it further. Its conduction edge passes over up to as many empty levels that are spread over fewer than ten atoms.", "run_times": ["r²SCAN and HSE06 on the channel's crystal in our DFT code (8 atoms): 40 s on 16 vCPUs (AMD EPYC).", "melt, quench and vibrations of the glass with PET-MAD, 6 runs (112 atoms): 2,667 to 2,996 s each on 4 vCPUs (AMD EPYC).", "r²SCAN relaxation of the glass in our DFT code, 6 runs (112 atoms): 187 to 575 s each on 16 vCPUs (AMD EPYC, Intel Xeon).", "levels of the glass in our DFT code, once with HSE06 and twice with dielectric-dependent PBE0, 6 runs (112 atoms): 313 to 1,207 s each on 16 vCPUs (AMD EPYC, Intel Xeon).", "melt and quench of the insulator on the channel with PET-MAD, 10 runs (230 atoms): 1,176 to 1,997 s each on 16 vCPUs (AMD EPYC).", "r²SCAN relaxation of the stack in our DFT code, 10 runs (230 atoms): 217 to 369 s each on 16 vCPUs (AMD EPYC, Intel Xeon)."]}